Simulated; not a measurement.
{"property": "adsorption energy", "adsorbate": "WF6", "adsorbate_name": "tungsten hexafluoride", "adsorbate_formula": "F6W", "surface": "bare β-Mo₂N(001)", "series": ["Adsorption of WF6 on the bare (100) faces of cubic nitrides and carbides, changing the compound"], "definition": "The energy of the slab with one adsorbate, less those of the relaxed clean slab and the free adsorbate, so that a negative one means binding. It has no zero-point, thermal or spin–orbit term.", "method": "Plane-wave PAW DFT, with a dipole correction and Gaussian smearing of 0.2 eV, extrapolated to none. r²SCAN+rVV10 relaxed the slabs at a cutoff of 570 eV with a shifted 2×2 mesh, and their energies are single points with a Γ-centred 3×3 mesh. rev-vdW-DF2 and vdW-DF2 each relaxed the lowest structure and its references again, with no search of its own (so a looser form may be lower in it) and with the slab scaled to its own lattice, at 510 eV (570 for vdW-DF2). The free adsorbate is in a box, at Γ with 0.01 eV of smearing. The DFT code's cutoffs are the middle of a smooth edge, and its single points have its search for lower electronic states. The slab's runs have no spin, though r²SCAN+rVV10 would lower the clean one's free energy at this smearing by 0.04 eV by making it magnetic, which is probably an artefact.", "slab": "The slab was cut from the bulk crystal, with 4 atomic layers. The lowest 2 are held at the bulk's places. The best arrangements from annealing with the learned potential PET-MAD-S were at most 0.01 eV lower in DFT. Its cell has 64 Mo and 32 N, and one adsorbate on one side, which is 0.69 per nm².", "search": "The learned potential PET-MAD with D3 and another learned potential proposed poses from 240 starts and 48 further moves. DFT took a few steps in 10 trials, and went on to relax 3. The search was for the whole molecule, and didn't look for its reactions, whose products may lie much lower. Starts were put in contact, so a barrier may lie between the gas and a structure here.", "known_errors": "Against 5 measured energies of small molecules on RuO₂, IrO₂ and TiN, r²SCAN+rVV10 failed our check. It missed them by 0.47 eV on average (41% of their mean), mostly binding too strongly. The other methods' errors in the energies were 31% in rev-vdW-DF2, 17% in vdW-DF2 and 36% in RPBE. None of those adsorbates had F or W. Against the RPA on its own structures, on Cu, Ru, Mo and TiN, r²SCAN+rVV10 bound molecules more strongly by 0.42 eV on average (44%, in 38 cases), and atoms and radicals by 0.45 eV (12%, in 17). rev-vdW-DF2 did so by 21% and 13%. In 70 random cases, two searches that were at least as thorough as this one differed by over 0.05 eV in five (by up to 1.2 eV, or about 50%), and in a sixth only one of them found a minimum with the molecule whole. So a lower structure is missed in a few per cent or more. In 25 cases, 1.3 to 2 times the area moved the energy by 0.02 eV on average (1%), and 0.19 at most. On ten metallic faces two more held layers moved CO's and O's energies by 0.06 eV on average (2%), and by 0.13 at most.", "notes": ["The energies here count from a higher, metastable form."], "adsorption_energy_eV": {"r²SCAN+rVV10": -3.41, "rev-vdW-DF2": -2.65, "vdW-DF2": -2.41}, "agreement": "The 3 functionals agree on the sign. They span 1.00 eV, or 29% of r²SCAN+rVV10's value.", "log10_of_the_desorption_rate_per_s": {"about": "Only an estimate, which takes the binding energy for the barrier. Its prefactor of 1e16 per second is assumed, and could be off by two or three powers of ten. Each 0.1 eV of error in the energy is about another, and r²SCAN+rVV10 mostly binds too strongly, so the true rate is probably higher, and may lie outside the range. A reaction may come first.", "150 °C": {"r²SCAN+rVV10": -25, "range_over_the_functionals": [-25, -13]}, "300 °C": {"r²SCAN+rVV10": -14, "range_over_the_functionals": [-14, -5]}}, "in_r²SCAN+rVV10": {"geometry": {"about": "A bond here is a distance within 0.4 Å of the sum of two covalent radii, or 0.3 Å with H.", "binding": "Its W is bonded to 1 Mo and 1 N of the surface; 4 of its F are each bonded to 1 Mo of the surface.", "bonds_to_the_surface": {"adsorbate W (which had bonds to 6 F) to surface Mo (which had 3 N among its neighbours)": {"ang": [2.62], "bond_index_ICOBI": [0.79]}, "adsorbate W (which had bonds to 6 F) to surface N (which had bonds to 5 Mo)": {"ang": [2.1], "bond_index_ICOBI": [0.54]}, "adsorbate F (which had bonds to 1 W) to surface Mo (which had 2 N among its neighbours)": {"ang": [2.1, 2.11], "bond_index_ICOBI": [0.29, 0.28]}, "adsorbate F (which had bonds to 1 W) to surface Mo (which had 3 N among its neighbours)": {"ang": [2.12, 2.12], "bond_index_ICOBI": [0.31, 0.31]}}, "height_of_its_lowest_F_over_the_outermost_Mo_and_N_ang": 1.8, "its_most_changed_bonds_free_and_adsorbed_ang": {"W–F": [[1.838, 2.137], [1.838, 2.053], [1.838, 2.038], [1.838, 2.022]]}, "largest_move_in_the_slab_but_for_H_ang": {"N": 0.25}, "shortest_distance_to_its_periodic_images_ang": 8.18}, "parts_of_the_energy_eV": {"straining_the_slab": 0.63, "straining_the_adsorbate": 5.25, "joining_the_two_in_those_shapes": -9.29}, "rVV10's_term_within_the_whole_eV": -0.59, "bader_charges_e": {"net_on_the_adsorbate's_atoms": -1.37, "at_its_closest_bonds_before_and_after": {"adsorbate W (which had bonds to 6 F)": [3.51, 2.67], "surface N (which had bonds to 5 Mo)": [-1.52, -1.56], "surface Mo (which had 2 N among its neighbours)": [0.62, 0.86], "adsorbate F (which had bonds to 1 W)": [-0.58, -0.7]}}, "dipole_of_the_free_adsorbate_debye": 0.0, "work_function_clean_and_covered_eV": [3.79, 4.9], "d_band_centre_of_the_clean_site_from_the_fermi_level_eV": {"Mo": -0.35}, "other_relaxed_structures": [{"binding": "Its W is bonded to 1 Mo of the surface; 4 of its F are each bonded to 1 Mo of the surface.", "closest_bonds": ["adsorbate W (which had bonds to 6 F) to surface Mo (which had 3 N among its neighbours), 2.71 Å", "adsorbate F (which had bonds to 1 W) to surface Mo (which had 2 N among its neighbours), 2.09 Å"], "energy_from_the_same_zero_eV": -3.27}], "structure": {"about": "In Å, from the slab's nearest atom, with z along the outward normal.", "cell_ang": [[12.014, 0.0, 0.0], [0.0, 12.014, 0.0], [0.0, 0.0, 27.0]], "adsorbate": ["W 0.30 0.54 2.01", "F -1.63 1.12 1.84", "F 2.21 1.26 2.05", "F 0.16 2.30 2.70", "F 1.49 -1.13 1.85", "F 0.56 0.08 3.82", "F -0.99 -1.17 1.98"], "nearest_atoms_of_the_slab": ["N 0.00 0.00 0.00", "Mo 1.64 -1.44 -0.23", "Mo -1.45 1.60 -0.21", "Mo 1.66 1.58 0.03", "Mo -1.48 -1.55 -0.05", "N 3.14 3.11 0.06", "N -2.94 3.11 0.18", "N 3.12 -2.96 0.19", "N -2.97 -3.00 0.24", "Mo 4.63 1.59 -0.23", "Mo -4.42 1.58 -0.11", "Mo 4.61 -1.44 -0.11", "Mo 1.61 -4.46 -0.10"]}}, "as_the_other_functionals_relaxed_it": {"rev-vdW-DF2": {"lattice_longer_by_percent": 0.3, "bond_from_its_W_to_Mo_ang": 2.67}, "vdW-DF2": {"lattice_longer_by_percent": 2.9, "bond_from_its_W_to_Mo_ang": 2.71}}, "orbital_levels_from_the_vacuum_eV": {"about": "An empty level within 1.2 eV of the vacuum is left out.", "r²SCAN+rVV10": {"free_adsorbate": {"highest_filled": -11.17, "lowest_empty": -5.23}}}, "runs_below": "They are those on the slab with its adsorbate, and any that ran out of memory. The references' had like inputs, and are left out with their warnings. The first steps were stopped after six on purpose, which the DFT code can call a failure.", "run_times": ["relaxations with a learned potential, and not DFT (103 atoms): 37 s on one shared H100.", "search for poses with the learned potential PET-MAD-S 1.6.0 and D3 (103 atoms): 1,147 s on 16 vCPUs (AMD EPYC).", "r²SCAN+rVV10 first steps from several poses in the DFT code, 3 runs (103 atoms): 1,422 to 1,601 s each on 8 vCPUs (AMD EPYC, Intel Xeon).", "r²SCAN+rVV10 relaxation, 3 runs (103 atoms): 190 to 270 s each on 8 vCPUs (AMD EPYC, Intel Xeon).", "r²SCAN+rVV10 single point, 2 runs (103 atoms): 370 to 732 s each on 16 vCPUs (Intel Xeon).", "rev-vdW-DF2 relaxation (103 atoms): 299 s on 8 vCPUs (Intel Xeon).", "rev-vdW-DF2 single point (103 atoms): 149 s on 16 vCPUs (Intel Xeon).", "vdW-DF2 relaxation (103 atoms): 693 s on 8 vCPUs (Intel Xeon).", "vdW-DF2 single point (103 atoms): 100 s on 16 vCPUs (AMD EPYC)."]}